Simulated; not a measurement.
{"formula": "ZrAuIn", "space_group": "F-43m", "property": "Raman spectrum", "method": {"name": "harmonic modes at Γ, from force constants, Born charges and Raman tensors by perturbation theory in r²SCAN, with Placzek's formula for a powder's areas at 532 nm and 300 K, off resonance", "program": "The DFT code, with our own scripts for the modes, their symmetries and their areas", "known_error": "In our tests on 40 insulators, half of 110 measured Raman lines were met within 1.4%, and nine in ten within 7%; the line of largest area was the one that is measured strongest in 8 of 10 crystals (whose spectra we took from memory), and no efficiency was set against a measured one."}, "notes": ["Strongest means of largest area. Widths aren't calculated, and a narrow line may stand taller.", "Stability away from Γ wasn't calculated.", "The values leave out spin–orbit coupling.", "The remaining notes are on the crystal's structure and ground state.", "In an intermetallic compound, boride, carbide or silicide of a transition metal, the gap in r²SCAN can be too wide as well as too narrow.", "With spin–orbit coupling a gap in r²SCAN is usually too narrow, so it needn't be nearer the real one than the gap without."], "caution": "Some of these results are doubtful; see the notes after them.", "structure": {"cell": {"a": 6.467}, "sites": [["Zr", "4a", 0, 0, 0], ["Au", "4c", 0.25, 0.25, 0.25], ["In", "4b", 0.5, 0.5, 0.5]], "relaxed_in": "r²SCAN", "starting_structure": "a calculated one from the Materials Project"}, "values": {"lines_allowed_by_symmetry": 2, "strongest_line_cm-1": 175, "strongest_line_percent_of_area": 71, "strongest_line_efficiency_1e-9_per_cm_per_sr": 6000, "total_efficiency_1e-9_per_cm_per_sr": 8400, "lines": [{"frequency_cm-1": 154, "symmetry": "T2", "area_percent_of_strongest": 41, "kinetic_energy_and_motion": "In 70%, Au 27%"}, {"frequency_cm-1": 175, "symmetry": "T2", "area_percent_of_strongest": 100, "kinetic_energy_and_motion": "Zr 75%, Au 24%"}], "optical_modes_by_where_symmetry_allows_them": {"Raman and infrared": "2T2"}, "mean_electronic_permittivity": 20.7}, "ground_state": {"method": "r²SCAN", "program": "dft", "energy_above_hull_meV_per_atom": 0, "magnetic_order": "none"}, "notes_on_the_results": {"notes": ["With a least direct gap of only 0.76 eV in r²SCAN, the Raman strengths are rough, and in our test a gap of 1.2 eV gave ZnO the wrong strongest line. They grow fast as a gap narrows, so any error in the gap shows in them, and a laser of 2.33 eV that is near the real gap, or above it, gives other strengths, by resonance.", "Polar modes are given at their transverse frequencies, with only the Raman area that is scattered within about 15 cm⁻¹ of those. Their longitudinal and oblique waves scatter at other frequencies, up to 185 cm⁻¹, and are left out of the lines, the total and the shares."]}, "run_times": {"this_property": ["r²SCAN DFPT Γ-point phonons, permittivity and Born charges with their ground state (3 atoms, 8×8×8 k-mesh, further k-points of its own for the field's response): 15 s on 4 vCPUs (Intel Xeon 6975P-C).", "r²SCAN DFPT Raman tensors and χ⁽²⁾ with their ground state (3 atoms, 5×5×5 k-mesh, 10×10×10 k-mesh for the density and further k-points of its own for the field's response): 41 s on 16 vCPUs (AMD EPYC).", "Together these used 12 vCPU-minutes."]}}